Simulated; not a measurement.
{"material": "amorphous Zn₇₉In₂₁ oxide", "family": "amorphous oxide semiconductors", "design": {"base": "Zn", "second": "In", "second_percent": 21, "third": null, "third_percent": 0, "fourth": null, "fourth_percent": 0}, "nominal_atomic_percent": {"In": 9.98, "O": 52.49, "Zn": 37.53}, "method": "One cell of this glass, which learned potentials quenched from the melt and DFT then relaxed. One cell's values scatter about the glass's. Springs kept the hot anions from pairing. So fast a quench leaves more disorder than a real glass has, and the composition may really crystallise or unmix. VASP then calculated the cells in r²SCAN+rVV10 at one k-point, without spin. A cell counts as relaxed if no force is over 0.15 eV/Å. A learned potential proposes how the ions follow a strain or a field, and directions in which it slides are pinned. That can leave one cell's modulus a fifth too high. The moduli are Voigt's averages, an upper bound. Neighbours are counted within 1.32 times the cation's usual distance to its three nearest anions, and their means are over the cations. The mean bond length averages each kind of bond's median. The formation energy is from the elements' crystals and molecules, whose runs had their own cutoff and k-meshes, with no correction. The electrons' responses are plain r²SCAN's. The spectrum is of independent electrons on a finer mesh, with the empty bands raised by HSE06's shift. Tauc's line is fitted where α is 30,000 to 200,000 per cm, and no gap is given where it ends well below the cells' lowest transitions. The index is at 633 nm, from ε∞ in a finite field, with that spectrum's dispersion.", "check_against_measurements": {"summary": "Against measurements on dense films and bulk glasses of oxides and oxynitrides, this method's mean error, and its root-mean-square error in a change, were: density 1% low and 5% (45 cases); Young's modulus 18% low and 21% (29 cases); index 1% high and 3% (34 cases); dielectric constant κ 3% low and 37% (76 cases); Tauc gap 13% low and 23% (31 cases, and 1 with no value). Over amorphous materials of all sorts, they were 1% high and 2% for 50 bond lengths, and 1% high and 13% for 53 coordination numbers. No formation energy or thermal conductivity was compared.", "properties": {"density": {"bar": "met", "least_change_taken_as_resolved": "12%"}, "Young's modulus": {"bar": "missed, with an error in a change of 21% (23% among films), against a bar of 11% and 64% for predicting no change", "least_change_taken_as_resolved": "26%"}, "refractive index": {"bar": "missed, with an error in a change of 4.1% among films, against a bar of 3.5% and 19% for predicting no change", "least_change_taken_as_resolved": "7%"}, "dielectric constant κ": {"bar": "missed, with an error in a change of 37% (45% among films), against a bar of 15% and 90% for predicting no change", "least_change_taken_as_resolved": "57%"}, "mean bond length": {"bar": "missed, with an error in a change of 2.7% among films, against a bar of 2% and 22% for predicting no change", "least_change_taken_as_resolved": "4%"}, "mean coordination number": {"bar": "missed, with an error in a change of 13% (15% among films), against a bar of 10% and 69% for predicting no change", "least_change_taken_as_resolved": "17%"}}}, "atoms_in_the_cell": {"In": 10, "O": 52, "Zn": 37}, "density_g_per_cm3": 5.917, "youngs_modulus_gpa": 79.868, "mean_coordination": 4.319, "mean_bond_length_angstrom": 2.028, "formation_energy_ev_per_atom": -1.571, "bulk_modulus_gpa": 84.327, "shear_modulus_gpa": 29.754, "failures": [], "structure_from_the_learned_potential": {"cubic_cell_side_angstrom": 10.77, "positions_angstrom": {"In": [[8.585, 0.431, 8.033], [10.1, 5.722, 9.689], [3.53, 4.511, 7.637], [10.23, 2.859, 5.89], [7.542, 5.098, 2.228], [2.855, 7.827, 4.72], [8.0, 2.793, 10.245], [1.401, 7.471, 1.858], [5.456, 3.205, 4.841], [6.248, 8.1, 4.323]], "O": [[7.885, 9.239, 5.006], [7.169, 7.216, 2.582], [9.685, 9.465, 7.481], [9.573, 4.267, 2.797], [1.909, 3.671, 1.437], [1.905, 6.155, 3.511], [4.557, 7.075, 3.555], [5.323, 4.897, 1.591], [10.297, 1.614, 7.529], [5.344, 9.767, 3.041], [6.633, 7.04, 6.252], [1.13, 1.879, 4.559], [5.743, 1.741, 3.339], [3.72, 8.055, 8.28], [3.687, 5.082, 9.559], [2.332, 2.927, 7.261], [8.815, 8.975, 0.08], [1.583, 1.188, 10.042], [10.254, 7.515, 2.714], [6.829, 4.484, 9.52], [4.55, 1.399, 5.772], [7.461, 3.05, 1.457], [3.291, 6.95, 0.963], [5.422, 3.703, 6.938], [8.87, 4.43, 6.819], [8.537, 5.937, 0.513], [9.214, 1.045, 10.037], [4.325, 0.583, 8.532], [3.484, 6.011, 6.211], [6.63, 0.124, 0.359], [10.574, 10.085, 4.628], [0.995, 8.515, 9.618], [8.606, 1.973, 4.944], [0.473, 4.59, 5.356], [1.364, 8.01, 6.163], [3.586, 3.842, 4.041], [6.923, 4.53, 4.192], [2.149, 10.762, 6.947], [3.619, 9.838, 0.157], [2.174, 9.071, 3.069], [4.492, 9.017, 5.648], [7.236, 2.042, 8.31], [8.559, 0.538, 2.559], [10.012, 3.66, 10.24], [0.81, 5.846, 8.213], [4.517, 2.383, 0.191], [8.741, 7.003, 8.645], [7.049, 9.731, 8.187], [0.666, 5.939, 0.548], [5.927, 7.628, 10.555], [9.414, 6.663, 5.231], [2.516, 0.919, 2.335]], "Zn": [[4.933, 0.506, 10.348], [8.778, 7.657, 1.478], [5.143, 4.266, 10.449], [6.923, 9.25, 10.042], [7.263, 6.401, 9.831], [3.843, 9.825, 7.355], [5.488, 2.814, 1.808], [8.779, 0.126, 4.526], [1.185, 0.06, 3.558], [0.002, 2.103, 9.331], [4.913, 0.033, 4.569], [5.358, 7.128, 1.637], [10.761, 4.175, 1.302], [2.437, 5.255, 0.183], [3.607, 10.005, 2.094], [7.254, 3.956, 7.65], [8.817, 10.752, 0.78], [7.939, 8.404, 7.004], [6.618, 0.272, 2.298], [8.532, 2.521, 3.095], [9.712, 8.369, 4.425], [2.512, 1.366, 8.359], [3.994, 7.97, 10.178], [1.843, 10.055, 10.144], [10.432, 5.892, 6.695], [7.816, 5.572, 5.542], [1.795, 7.524, 8.016], [0.547, 9.792, 6.467], [2.648, 2.015, 0.673], [4.873, 7.272, 6.924], [2.194, 2.736, 3.178], [2.292, 4.913, 5.095], [2.549, 1.587, 5.812], [3.786, 5.415, 2.829], [5.482, 1.713, 7.538], [9.866, 8.601, 9.233], [10.526, 5.702, 3.814]]}}, "structure_relaxed_by_dft": {"cubic_cell_side_angstrom": 10.728, "positions_angstrom": {"In": [[8.54, 0.416, 7.975], [10.051, 5.669, 9.637], [3.443, 4.506, 7.607], [10.19, 2.856, 5.867], [7.498, 5.074, 2.208], [2.832, 7.792, 4.709], [7.943, 2.738, 10.217], [1.388, 7.462, 1.828], [5.432, 3.195, 4.836], [6.217, 8.067, 4.318]], "O": [[7.84, 9.213, 4.997], [7.143, 7.181, 2.584], [9.652, 9.412, 7.46], [9.529, 4.257, 2.805], [1.896, 3.669, 1.421], [1.881, 6.133, 3.477], [4.529, 7.045, 3.552], [5.299, 4.872, 1.583], [10.257, 1.58, 7.474], [5.362, 9.707, 3.003], [6.618, 6.984, 6.226], [1.091, 1.888, 4.53], [5.72, 1.706, 3.345], [3.724, 8.018, 8.24], [3.669, 5.098, 9.51], [2.27, 2.905, 7.25], [8.791, 8.944, 0.078], [1.558, 1.174, 10.011], [10.215, 7.515, 2.7], [6.812, 4.459, 9.488], [4.514, 1.403, 5.75], [7.423, 3.027, 1.463], [3.281, 6.923, 0.967], [5.369, 3.714, 6.925], [8.857, 4.414, 6.823], [8.5, 5.907, 0.507], [9.184, 1.017, 9.971], [4.31, 0.574, 8.507], [3.457, 5.996, 6.173], [6.639, 0.17, 0.348], [10.528, 10.063, 4.624], [1.014, 8.449, 9.623], [8.521, 1.983, 4.969], [0.474, 4.582, 5.344], [1.326, 7.946, 6.14], [3.581, 3.82, 4.001], [6.902, 4.496, 4.171], [2.156, 10.706, 6.906], [3.62, 9.797, 0.165], [2.163, 9.042, 3.06], [4.481, 8.99, 5.605], [7.2, 2.024, 8.272], [8.584, 0.547, 2.562], [9.954, 3.63, 10.199], [0.844, 5.787, 8.196], [4.5, 2.384, 0.189], [8.717, 6.965, 8.596], [7.007, 9.68, 8.134], [0.644, 5.926, 0.538], [5.913, 7.615, 10.518], [9.373, 6.655, 5.224], [2.516, 0.919, 2.325]], "Zn": [[4.928, 0.51, 10.316], [8.737, 7.626, 1.469], [5.119, 4.264, 10.397], [6.907, 9.239, 10.003], [7.226, 6.379, 9.784], [3.87, 9.788, 7.315], [5.45, 2.799, 1.823], [8.73, 0.143, 4.541], [1.169, 0.063, 3.528], [10.725, 2.096, 9.271], [4.912, 0.041, 4.537], [5.33, 7.142, 1.644], [10.701, 4.162, 1.298], [2.407, 5.246, 0.161], [3.616, 9.966, 2.099], [7.219, 3.943, 7.619], [8.847, 10.714, 0.79], [7.934, 8.331, 6.977], [6.638, 0.269, 2.292], [8.5, 2.523, 3.107], [9.663, 8.354, 4.406], [2.497, 1.333, 8.331], [3.984, 7.933, 10.133], [1.842, 10.012, 10.129], [10.429, 5.91, 6.667], [7.807, 5.525, 5.52], [1.807, 7.482, 7.992], [0.546, 9.755, 6.451], [2.634, 2.017, 0.656], [4.874, 7.211, 6.907], [2.172, 2.731, 3.156], [2.285, 4.881, 5.04], [2.519, 1.584, 5.776], [3.755, 5.405, 2.785], [5.441, 1.729, 7.512], [9.849, 8.556, 9.203], [10.491, 5.702, 3.797]]}}, "run_times": ["melt and quench on the learned potential PET-MAD-S 1.6 (with VASP's single points, to correct its pressure), 6 runs (99 to 101 atoms): 3,241 to 4,061 s each on 16 vCPUs (AMD EPYC, Intel Xeon).", "r²SCAN+rVV10 relaxation in VASP, 6 runs (99 to 101 atoms): 724 to 2,191 s each on 16 vCPUs (AMD EPYC, Intel Xeon).", "r²SCAN response to a field in VASP, 4 runs (99 to 101 atoms): 1,554 to 2,901 s each on 16 vCPUs (AMD EPYC, Intel Xeon).", "r²SCAN+rVV10 force constants in VASP, 4 runs (99 to 101 atoms): 1,326 to 2,001 s each on 16 vCPUs (AMD EPYC, Intel Xeon).", "r²SCAN+rVV10 elastic constants in VASP, 6 runs (99 to 101 atoms): 2,437 to 3,430 s each on 16 vCPUs (AMD EPYC, Intel Xeon).", "HSE06 levels in VASP, 4 runs (99 to 101 atoms): 281 to 418 s each on 16 vCPUs (AMD EPYC).", "r²SCAN optical spectrum in VASP, 4 runs (99 to 101 atoms): 1,202 to 1,663 s each on 16 vCPUs (AMD EPYC, Intel Xeon)."]}